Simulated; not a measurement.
{"formula": "Rb2Mg(SeO3)2", "space_group": "R-3m", "property": "orbital make-up of the electronic states", "method": {"name": "r²SCAN, with Löwdin's projections of the states", "program": "our DFT code", "known_error": "In our tests on 61 crystals, our DFT code and VASP agreed within 0.05 eV on a centre and 1 point on a share nine times in ten, but another choice of orbitals often changes a share by 10 to 60% of itself, and typically moves a centre by 0.1 eV, or by 0.3 for an early metal's d and 0.7 for a metal's p."}, "notes": ["Our DFT code projects the states on free atoms' orbitals, made orthogonal by Löwdin's method, and our own script averages over energy, so counts and shares are approximate.", "A shell's centre is the mean energy of the middle 80% of its filled states, over all its element's atoms, and its marks are the means around their 10% and 90% points. Its count includes its share of the bonds, so a formally empty shell has one too.", "What a shell has below the lowest energy that is counted, as in the 2s bands of N, O and F, is left out, so its count can be short.", "Energies are from the valence-band top, and states are counted down to −12 eV, or −17 for Rb 4p. A shell may have gaps between its marks, so its centre is a mean and needn't be a level. Weight in a distant band can pull a mark far out, and the centre too.", "The shares of the highest filled and the lowest empty state are means over any states that are degenerate with them. Those within 0.3 eV can differ, since a flatter band nearby can outweigh that state.", "The rest of the states lies in shells that aren't named, such as most elements' outer s, or in no orbital, as between the atoms. Most metals' empty p shells aren't projected on, so their neighbours' counts and shares take in part of that weight.", "These states are calculated without spin–orbit coupling, which would split Rb 4p and Se 4p.", "The remaining notes are on the crystal's structure and ground state.", "The gap in r²SCAN is typically 20 to 30% too narrow, by our tests."], "values": {"filled_shells": {"Rb 4p": {"electrons_per_atom": 6.0, "centre_eV": -9.01, "lower_mark_eV": -9.6, "upper_mark_eV": -8.6}, "Se 4p": {"electrons_per_atom": 2.2, "centre_eV": -4.48, "lower_mark_eV": -6.2, "upper_mark_eV": -0.7}, "O 2p": {"electrons_per_atom": 5.0, "centre_eV": -2.21, "lower_mark_eV": -5.6, "upper_mark_eV": -0.4}}, "shares_within_0.3_eV_of_the_valence_band_top_percent": {"O 2p": 72, "Se 4p": 13, "the rest": 15}, "shares_within_0.3_eV_of_the_conduction_band_bottom_percent": {"Se 4p": 48, "O 2p": 30, "the rest": 22}, "shares_of_the_highest_filled_state_percent": {"O 2p": 71, "Se 4p": 15, "the rest": 15}, "shares_of_the_lowest_empty_state_percent": {"Se 4p": 46, "O 2p": 31, "the rest": 23}}, "structure": {"cell": {"a": 5.579, "c": 19.434}, "sites": [["Rb", "6c", 0, 0, 0.1952], ["Mg", "3a", 0, 0, 0], ["Se", "6c", 0, 0, 0.3659], ["O", "18h", 0.16, 0.84, 0.5976]], "relaxed_in": "r²SCAN", "starting_structure": "a calculated one, made by putting other elements into a structure from the Materials Project or the Crystallography Open Database and relaxing it with the learned potential PET-OMat"}, "ground_state": {"method": "r²SCAN", "program": "our DFT code", "energy_above_hull_meV_per_atom": 0, "magnetic_order": "none"}, "notes_on_the_results": {"notes": ["The highest energy at which Rb 4p holds most of the states is −8.50 eV, and the next band begins 2.75 eV above that."]}, "run_times": {"this_property": ["Our DFT code, r²SCAN single point with density of states (11 atoms, 6×6×6 k-mesh, 12×12×12 k-mesh for the density of states): 20 s on 16 vCPUs (Intel Xeon)."]}}